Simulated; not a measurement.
{"formula": "C2H4ClF6OSb", "space_group": "P2_1/c", "property": "electric field gradients and quadrupole couplings", "method": {"name": "r²SCAN+rVV10", "program": "dft", "known_error": "In our tests on 74 crystals, 83 quadrupole couplings of various elements lay typically 10% from the measured ones, and within 25% four times in five, though small ones can be far off."}, "notes": ["The gradients are for atoms at rest. Vzz is the tensor's principal value of largest size. A coupling is the size of eQVzz/h, for the isotope's tabulated quadrupole moment Q (Stone, IAEA, INDC(NDS)-0833, 2021). A site's number counts its element's sites in the structure's order.", "Spin–orbit coupling is left out, which can move the gradients at and beside Sb. In our tests it moved some heavy elements' by next to nothing, and Bi's in Bi₂Se₃ by over half.", "Our tests had no ²H. Where water or a CH₃, NH₃ or NH₄ group turns, a measured coupling is an average, and can be far smaller.", "The remaining notes are on the crystal's structure and ground state.", "In a crystal of molecules, the gap in r²SCAN+rVV10 was typically 35 to 45% narrower than by G₀W₀ in our tests."], "caution": "Some of these results are doubtful; see the notes after them.", "values": {"sites": {"Sb": {"Vzz_1e21_V_per_m2": -2.35, "asymmetry": 0.93, "isotope": "121Sb", "quadrupole_coupling_size_MHz": 30.9, "highest_NQR_line_MHz": 8.25}, "H1": {"Vzz_1e21_V_per_m2": 2.74, "asymmetry": 0.11, "isotope": "2H", "quadrupole_coupling_size_MHz": 0.189, "highest_NQR_line_MHz": 0.147}, "H2": {"Vzz_1e21_V_per_m2": 2.73, "asymmetry": 0.12, "isotope": "2H", "quadrupole_coupling_size_MHz": 0.189, "highest_NQR_line_MHz": 0.147}, "H3": {"Vzz_1e21_V_per_m2": 2.46, "asymmetry": 0.04, "isotope": "2H", "quadrupole_coupling_size_MHz": 0.17, "highest_NQR_line_MHz": 0.129}, "H4": {"Vzz_1e21_V_per_m2": 2.72, "asymmetry": 0.11, "isotope": "2H", "quadrupole_coupling_size_MHz": 0.188, "highest_NQR_line_MHz": 0.146}, "C1": {"Vzz_1e21_V_per_m2": 7.16, "asymmetry": 0.04}, "C2": {"Vzz_1e21_V_per_m2": 5.14, "asymmetry": 0.84}, "O": {"Vzz_1e21_V_per_m2": 12.4, "asymmetry": 0.48, "isotope": "17O", "quadrupole_coupling_size_MHz": 7.65, "highest_NQR_line_MHz": 2.2}, "Cl": {"Vzz_1e21_V_per_m2": 33.9, "asymmetry": 0.57, "Vzz_axis": "towards a neighbouring C", "isotope": "35Cl", "quadrupole_coupling_size_MHz": 66.9, "highest_NQR_line_MHz": 35.2}, "F1": {"Vzz_1e21_V_per_m2": 15.6, "asymmetry": 0.05}, "F2": {"Vzz_1e21_V_per_m2": 15.4, "asymmetry": 0.05}, "F3": {"Vzz_1e21_V_per_m2": 14.6, "asymmetry": 0.08}, "F4": {"Vzz_1e21_V_per_m2": 15.3, "asymmetry": 0.04}, "F5": {"Vzz_1e21_V_per_m2": 15.6, "asymmetry": 0.02}, "F6": {"Vzz_1e21_V_per_m2": 14.8, "asymmetry": 0.06}}}, "structure": {"cell": {"a": 5.937, "b": 11.634, "c": 10.724, "beta": 92.86}, "sites": [["Sb", "4e", 0.1666, 0.1911, 0.0887], ["H", "4e", 0.1872, 0.6501, 0.7018], ["H", "4e", 0.3631, 0.5703, 0.6012], ["H", "4e", 0.2805, 0.4927, 0.2978], ["H", "4e", 0.4661, 0.7019, 0.6721], ["C", "4e", 0.358, 0.6274, 0.681], ["C", "4e", 0.3748, 0.0097, 0.7135], ["O", "4e", 0.4442, 0.5636, 0.7937], ["Cl", "4e", 0.2741, 0.5625, 0.0904], ["F", "4e", 0.0543, 0.0826, 0.2009], ["F", "4e", 0.1296, 0.7249, 0.4725], ["F", "4e", 0.1429, 0.191, 0.7109], ["F", "4e", 0.1979, 0.0741, 0.9677], ["F", "4e", 0.2861, 0.1997, 0.4799], ["F", "4e", 0.4624, 0.1571, 0.1552]], "relaxed_in": "r²SCAN+rVV10", "starting_structure": "a measured one from the Crystallography Open Database"}, "ground_state": {"method": "r²SCAN+rVV10", "program": "dft", "energy_above_hull_meV_per_atom": 187, "magnetic_order": "none"}, "notes_on_the_results": {"notes": ["By Löwdin's projections, Cl's p orbital along the axis of Vzz holds 1.22 electrons, and the two across it 1.84 each on average. These counts move charge from anions to cations, so they compare only between sites with like neighbours, and to about 0.03 electron. In our tests such counts followed large changes of a gradient, but not always those of about 10%.", "Where the asymmetry is near 1, Vzz's sign and axis say little.", "The remaining notes are on the crystal's structure and ground state.", "Its volume ends 6% smaller than in the measured structure from which it began. The calculation leaves out thermal and zero-point expansion."]}, "run_times": {"this_property": ["r²SCAN+rVV10 single point with electric field gradients (60 atoms, 60 k-points): 41 s on 16 vCPUs (Intel Xeon).", "r²SCAN+rVV10 single point (60 atoms, 60 k-points): 47 s on 16 vCPUs (Intel Xeon).", "Together these used 23 vCPU-minutes."]}}